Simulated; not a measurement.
{"formula": "TiCoRhAl", "space_group": "F-43m", "property": "magnetocrystalline anisotropy and orbital moments", "method": {"name": "r²SCAN with spin–orbit coupling, in the projected form, by second variation, summed by tetrahedra", "program": "dft", "known_error": "On 20 ferromagnetic metals in our tests, given their measured structures and orders, it had the measured easy direction for 16 and the anisotropy constant within a factor of two for 10, but another order can reverse its sign. r²SCAN has no unique form for spins that can tilt. On 60 random magnets with small cells, in the DFT code but with smearing, older PAW data and coarser k-meshes, the spin–orbit part in its multicollinear form, which we trust less, differed from the projected form's by a median of 21%, and had the other sign for 6. In the projected form, second variation came within 10% of self-consistent runs for 56 of the 58 of those that had both."}, "notes": ["The anisotropy is for 0 K, and includes the dipolar energy. We haven't tested the orbital moments against measurements.", "The remaining notes are on the crystal's structure and ground state.", "r²SCAN can give a metal moments that are too large, or that the real one lacks, and can choose the wrong order."], "values": {"anisotropy_constant_MJ_per_m3": -0.49, "anisotropy_energy_meV_per_magnetic_atom": -0.16, "easy_plane_at_right_angles_to": "c", "direction_is_clear_of_the_k_point_error": true, "orbital_moments_μB": {"spins along c": {"Co": 0.039, "Rh": 0.01}, "spins along a": {"Co": 0.039, "Rh": 0.004}}}, "structure": {"cell": {"a": 5.971}, "sites": [["Ti", "4a", 0, 0, 0], ["Co", "4c", 0.25, 0.25, 0.25], ["Rh", "4d", 0.75, 0.75, 0.75], ["Al", "4b", 0.5, 0.5, 0.5]], "relaxed_in": "r²SCAN", "starting_structure": "a calculated one from the Open Quantum Materials Database"}, "ground_state": {"method": "r²SCAN", "program": "dft", "energy_above_hull_meV_per_atom": 0, "magnetic_order": "antiferromagnetic"}, "notes_on_the_results": {"notes": ["In the calculated order, spins are opposed in 2/3 of the Co–Co pairs at 4.22 Å and in none at 5.97 Å. The real crystal's pattern can be another.", "Spin–orbit coupling is added to the collinear state by second variation. In r²SCAN the spin moments within atomic spheres are Co ±1.38, Rh ±0.10 μB.", "The spins lie in the plane at right angles to c. Along c they cost 0.163 meV per magnetic atom more, so K = −0.49 MJ/m³, to within about 0.02 from the k-points and how they are summed. The order has less symmetry than the crystal, and this is for the domain whose spins are reversed by the shortest step along [011] and kept by that along [110].", "In meV per magnetic atom, the energy along a less that along c is made of −0.157 from spin–orbit coupling in second variation with smearing, +0.001 from removing the smearing and −0.007 from the dipolar fields between the atoms (without a sample's shape). Half the change in each element's spin–orbit energy is Ti −0.015, Co −0.067, Rh −0.075, Al +0.003. That splits what two elements cause together equally between them, and would add up to the first part if second order were exact.", "Orbital moments are means over a site's atoms, projected on orthogonalised (Löwdin) atomic orbitals, in second variation, and positive where parallel to the atom's spin.", "The dipolar part is summed over the spin density of the run without spin–orbit coupling. It leaves out each atom's field on itself, taking an atom to be all the points that lie nearest to it. With touching spheres as the atoms, it would be −0.006 meV per magnetic atom, in place of −0.007.", "In its projected form, r²SCAN sees the spin density only along the direction that is being tested, so a tilt of the spins away from that direction has no exchange field.", "The finest k-mesh has 4,536 points. The directions' energies are summed on it by tetrahedra, which have no smearing but converge more slowly with the k-mesh. The density, the spin and orbital moments and the elements' shares have a Gaussian smearing of 0.1 eV. The PAW data and the cutoff, of 561 eV, are the defaults of the DFT code."]}, "run_times": {"this_property": ["r²SCAN single point (8 atoms, 567 k-points, spin-polarised): 36 s on 4 vCPUs (Intel Xeon).", "NumPy and SciPy, dipolar sum over the spin density: 4 s on 4 vCPUs (Intel Xeon).", "r²SCAN single point with force-theorem magnetic anisotropy, continued from the converged state (8 atoms, 567 k-points, 4,536-point k-mesh for the non-self-consistent bands, spin-polarised): 5.3 min on 4 vCPUs (Intel Xeon).", "Together these used 24 vCPU-minutes."]}}